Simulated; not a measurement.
{"formula": "VMnRuAl", "space_group": "P4mm", "property": "Bader charges", "method": {"name": "r²SCAN, with Bader's analysis of the density", "program": "our DFT code", "known_error": "In our tests on over 100 crystals, our DFT code's and VASP's mean charges of an element differed by 0.01 e in the median, and by about 0.3 e at most, in perchlorates, where our DFT code's match a calculation with all the electrons."}, "notes": ["A Bader charge is not an oxidation state: in a salt it's usually smaller, and in an alloy it also counts how the atoms share the space.", "Our own script averages the atoms' charges, and gives any maximum of the density on a bond between two like atoms of a non-metal or metalloid to those atoms.", "Electrons between the atoms, as in an electride, count as an atom's unless the density has a maximum there.", "The remaining notes are on the crystal's structure and ground state.", "r²SCAN can give a metal moments that are too large, or that the real one lacks, and can choose the wrong order."], "structure": {"cell": {"a": 3.071, "c": 5.747}, "sites": [["V", "1a", 0, 0, 0], ["Mn", "1b", 0.5, 0.5, 0.2348], ["Ru", "1b", 0.5, 0.5, 0.7387], ["Al", "1a", 0, 0, 0.5006]], "relaxed_in": "r²SCAN", "starting_structure": "a calculated one from the Alexandria database"}, "values": {"mean_charges_e": {"V": 0.86, "Mn": -0.37, "Ru": -1.96, "Al": 1.46}, "mean_basin_volumes_Å3": {"V": 10.5, "Mn": 14.5, "Ru": 21.4, "Al": 7.7}}, "ground_state": {"method": "r²SCAN", "program": "our DFT code", "energy_above_hull_meV_per_atom": 112, "magnetic_order": "ferrimagnetic"}, "run_times": {"this_property": ["Our DFT code, r²SCAN single point with Bader charges (4 atoms, 3,600 k-points, spin-polarised): 3.4 min on 4 vCPUs (Intel Xeon)."]}}